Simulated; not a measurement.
{"formula": "GaN", "crystal": "GaN", "space_group": "P6_3mc", "property": "how much a point defect lowers the lattice thermal conductivity", "of": {"defect": "Cl on N's site", "site": "2b (0.3333, 0.6667, 0.3768)", "charge": 2, "unpaired_electrons": 0, "guest's_distance_from_that_site_in_r²SCAN_Å": 0.05, "masses_amu": {"Cl": 35.4, "N": 14.0}, "1e20_per_cm3_as_percent_of_the_atoms": 0.11}, "series": ["Defects on N's site in GaN, at a charge of +2, as scatterers of heat", "Cl on N's site in GaN, at each charge, as a scatterer of heat", "Cl on N's site in different crystals, at a charge of +2, as a scatterer of heat"], "method": {"programs": "VASP 6.6.1 for the forces, phono3py 4.13 for three-phonon scattering and the Boltzmann equation, FourPhonon 1.3 for four-phonon scattering, and our own scripts for the sum over the three lowest branches, isotope scattering (by Tamura's formula), relaxations, force constants and T-matrix", "steps": ["The defect's spin and starting structure were taken from a separate search of ours in VASP, among several structures. By that search's energies in r²SCAN, set against HSE06's band edges, this is its stable charge for Fermi levels from 0 to 3.1 eV above the valence-band top, in a gap of 3.21 eV.", "It was relaxed in r²SCAN in supercells of 72 and 192 sites, and from r²SCAN's structure in HSE06 and in PBEsol in 72, each at that method's own lattice constants, in a uniform background charge. Since one k-point can distort a defect in the small supercell, r²SCAN relaxed it there with 3 symmetric ones, and the force that one alone then leaves was taken out of the other two methods' relaxations. Its distances and stretching constants are given for the large supercell in r²SCAN, and for the small one in the other two.", "In each of those, force constants were calculated for the guest and its first neighbours, and for any far-moved or spin-bearing atoms and their neighbours, by moves of ±0.02 Å, with symmetry used for equivalent atoms. In r²SCAN's small supercell that was done for the nearest 18 atoms, out to about the second neighbours, and every method takes the outer ones' part from there. HSE06 and PBEsol take the change from the small supercell to the large one from r²SCAN. Further out, to about 9 Å, the change in the force constants comes from the defect's strain and the pure crystal's third-order constants.", "Each phonon's rate of scattering is the T-matrix's, which holds to all orders for one defect in an endless crystal (after Mingo and others, 2010). It's averaged over the defect's orientations, multiplied by the concentration, and added to the phonon's other rates. A rate that is given for a frequency is a weighted mean over the phonons within about 12% of it, each scaled to it as the fourth power (or within about 20% and as the square, for the pure crystal's). So near a sharp resonance it can be far from the rate at that very frequency. Mass and bonds interfere, so their separate parts don't add up to the whole. A resonance here is a frequency at which one scattering channel's phase shift rises through an odd multiple of π/2, where that channel scatters as strongly as it can. It may be sharp or very broad, and is counted only if the shift goes on by at least 0.1π before it falls back. The shifts are found with the crystal's spectrum smoothed over about 0.2% of its highest frequency, so a resonance that needs a sharper feature of that spectrum, such as a flat band's edge, isn't counted. In 200 tests on coarser grids of frequencies and wavevectors, 96% gave the same result within 3%. In the others the lowest resonance moved by up to 60%, or was found on only one grid.", "The pure crystal was relaxed in each method, at 0 K and with no thermal expansion. HSE06's was relaxed in r²SCAN with the hybrid's change in the forces and stress added, as found in a supercell of 72 atoms.", "Its harmonic force constants come from moving each atom by ±0.02 Å, in r²SCAN in a supercell of 192 atoms. HSE06's and PBEsol's are those, plus the method's own difference from r²SCAN in 72 atoms. Each supercell has one k-point, away from Γ, and a cutoff of 420 eV. The dipoles' long-range part has VASP's Born charges in PBEsol, and the electronic permittivity in r²SCAN from our DFT code. It's multiplied by 1.05 in HSE06 and 0.91 in PBEsol, as fitted to their distant force constants.", "Its third- and fourth-order constants were fitted to the forces in small, randomly shaken supercells, in r²SCAN and in PBEsol. HSE06 has no fit of its own. It takes r²SCAN's, with the third order multiplied by 0.99, the ratio of the two methods' cubic forces in one shaken supercell.", "The conductivity is the lattice's alone, with three-phonon, four-phonon and natural isotope scattering, and is a mean over directions unless one is named. Relaxation times were summed over a mesh of 10,935 wavevectors, except in the three lowest branches, which our own script summed over 6,000 distinct ones that crowd towards Γ. There the three- and four-phonon rates are interpolated, with the three-phonon ones near Γ calculated on meshes two and four times as fine. For longer waves than were calculated, both are taken to fall as the square of the frequency. What the full solution of the Boltzmann equation adds to the relaxation times' result was taken from a mesh of 2,025 wavevectors, and the tunnelling between branches was added."], "known_error": "This method missed our pass mark against measurements at 300 K. For 11 impurities that give few free carriers, r²SCAN's added thermal resistivity is typically off by a factor of 1.6, either way, where the mark was 1.5. The worst three are off by 2.5 to 3, and the conductivity itself typically by 22%. Of 21 pairs of their samples that differ clearly, 15 are in the right order. A twelfth impurity gave no result. It's much worse for dopants that give free carriers. For five in Si, 3C-SiC and GaN, the measured added resistivity is typically four times r²SCAN's, and can be far more, probably because the carriers' own scattering is left out. So these values aren't those of a crystal with that many free carriers. The change in the force constants is cut off beyond the nearest atoms, in every method alike. Against r²SCAN's own forces for a frozen sound wave, on ten dopants, that put the bonds' part of the scattering off by about 10% in the middle of the acoustic band, and by a typical factor of 1.5 (2.7 at worst) at the lowest frequencies tested, either way. Against published calculations of 12 defects, r²SCAN's added resistivity is within 40% for nine. For three shallow dopants it's about two to four times smaller than theirs, which we haven't explained."}, "results": {"r²SCAN": {"mean_conductivity_at_300_K_without_free_carriers_W_per_m_K": {"pure": 236, "1e17 per cm³": 236, "1e18 per cm³": 232, "1e19 per cm³": 203, "1e20 per cm³": 117, "1e21 per cm³": 47.7}, "defects_per_cm3_that_lower_it_by": {"a tenth": 6.5e+18, "half": 9.7e+19}, "with_1e20_defects_per_cm3": {"fall_at_300_K_percent": 51, "added_thermal_resistivity_at_300_K_m_K_per_kW": 4.3, "conductivity_at_300_K_with_part_of_the_scattering_W_per_m_K": {"the change of mass alone": 223, "the change of the bonds alone": 123}, "other_conductivities_W_per_m_K": {"across c, at 300 K": {"pure": 234, "with_defects": 116}, "along c, at 300 K": {"pure": 241, "with_defects": 118}, "at 200 K": {"pure": 388, "with_defects": 173}, "at 400 K": {"pure": 169, "with_defects": 90.8}, "at 600 K": {"pure": 106, "with_defects": 64.8}, "with boundaries that limit free paths to 20 nm, at 300 K": {"pure": 21.3, "with_defects": 15.3}, "with boundaries that limit free paths to 100 nm, at 300 K": {"pure": 61.5, "with_defects": 32.4}, "with boundaries that limit free paths to 1000 nm, at 300 K": {"pure": 147, "with_defects": 63.0}}, "below_which_half_of_the_heat_is_carried_by_relaxation_times_at_300_K": {"frequency_THz": {"pure": 3.5}, "free_path_nm": {"pure": 350}}, "mean_scattering_rates_of_phonons_at_300_K_per_ns": {"1 THz": {"by_the_defects": 0.06, "by_their_mass_alone": 0.0042, "by_their_bonds_alone": 0.054, "in_the_pure_crystal": 1.3}, "1.5 THz": {"by_the_defects": 0.35, "by_their_mass_alone": 0.022, "by_their_bonds_alone": 0.31, "in_the_pure_crystal": 2.2}, "2 THz": {"by_the_defects": 1.5, "by_their_mass_alone": 0.069, "by_their_bonds_alone": 1.2}, "3 THz": {"by_the_defects": 47, "by_their_mass_alone": 0.39, "by_their_bonds_alone": 30, "in_the_pure_crystal": 12}, "4 THz": {"by_the_defects": 93, "by_their_mass_alone": 1.7, "by_their_bonds_alone": 88, "in_the_pure_crystal": 30}, "6 THz": {"by_the_defects": 71, "by_their_mass_alone": 1.9, "by_their_bonds_alone": 70, "in_the_pure_crystal": 27}}}, "lowest_resonance": {"frequency_THz": 3.2}, "the_guest's_neighbours": [{"to": "3 Ga", "distance_Å": 2.36, "stretching_constant_eV_per_Å2": 3.5}, {"to": "1 Ga", "distance_Å": 2.42, "stretching_constant_eV_per_Å2": 2.5}], "N's_neighbours_in_the_pure_crystal": [{"to": "4 Ga", "distance_Å": 1.95, "stretching_constant_eV_per_Å2": 8.2}], "principal_stiffnesses_against_moving_that_atom_alone_eV_per_Å2": {"Cl": [9.2, 9.3, 9.3], "N in the pure crystal": [19.4, 19.4, 19.5]}}, "HSE06": {"mean_conductivity_at_300_K_without_free_carriers_W_per_m_K": {"pure": 234, "1e17 per cm³": 234, "1e18 per cm³": 230, "1e19 per cm³": 203, "1e20 per cm³": 120, "1e21 per cm³": 49.7}, "defects_per_cm3_that_lower_it_by": {"a tenth": 6.9e+18, "half": 1.1e+20}, "with_1e20_defects_per_cm3": {"fall_at_300_K_percent": 49, "added_thermal_resistivity_at_300_K_m_K_per_kW": 4.1, "conductivity_at_300_K_with_part_of_the_scattering_W_per_m_K": {"the change of mass alone": 222, "the change of the bonds alone": 126}, "other_conductivities_W_per_m_K": {"across c, at 300 K": {"pure": 235, "with_defects": 120}, "along c, at 300 K": {"pure": 234, "with_defects": 120}, "at 200 K": {"pure": 390, "with_defects": 179}, "at 400 K": {"pure": 167, "with_defects": 92.5}, "at 600 K": {"pure": 104, "with_defects": 65.4}, "with boundaries that limit free paths to 20 nm, at 300 K": {"pure": 21.5, "with_defects": 15.4}, "with boundaries that limit free paths to 100 nm, at 300 K": {"pure": 60.9, "with_defects": 32.4}, "with boundaries that limit free paths to 1000 nm, at 300 K": {"pure": 144, "with_defects": 63.1}}, "below_which_half_of_the_heat_is_carried_by_relaxation_times_at_300_K": {"frequency_THz": {"pure": 3.4}, "free_path_nm": {"pure": 370}}, "mean_scattering_rates_of_phonons_at_300_K_per_ns": {"1 THz": {"by_the_defects": 0.059, "by_their_mass_alone": 0.004, "by_their_bonds_alone": 0.053, "in_the_pure_crystal": 1.2}, "1.5 THz": {"by_the_defects": 0.35, "by_their_mass_alone": 0.021, "by_their_bonds_alone": 0.31, "in_the_pure_crystal": 2.1}, "2 THz": {"by_the_defects": 1.4, "by_their_mass_alone": 0.066, "by_their_bonds_alone": 1.2}, "3 THz": {"by_the_defects": 39, "by_their_mass_alone": 0.36, "by_their_bonds_alone": 24, "in_the_pure_crystal": 12}, "4 THz": {"by_the_defects": 97, "by_their_mass_alone": 1.5, "by_their_bonds_alone": 91, "in_the_pure_crystal": 30}, "6 THz": {"by_the_defects": 75, "by_their_mass_alone": 1.9, "by_their_bonds_alone": 74, "in_the_pure_crystal": 29}}}, "lowest_resonance": {"frequency_THz": 3.3}, "the_guest's_neighbours": [{"to": "3 Ga", "stretching_constant_eV_per_Å2": 4.0}, {"to": "1 Ga", "distance_Å": 2.41, "stretching_constant_eV_per_Å2": 2.8}], "N's_neighbours_in_the_pure_crystal": [{"to": "3 Ga", "distance_Å": 1.94, "stretching_constant_eV_per_Å2": 8.1}, {"to": "1 Ga", "distance_Å": 1.95, "stretching_constant_eV_per_Å2": 7.6}], "principal_stiffnesses_against_moving_that_atom_alone_eV_per_Å2": {"Cl": [9.4, 9.5, 9.5], "N in the pure crystal": [19.4, 19.7, 19.7]}}, "PBEsol": {"mean_conductivity_at_300_K_without_free_carriers_W_per_m_K": {"pure": 221, "1e17 per cm³": 220, "1e18 per cm³": 217, "1e19 per cm³": 191, "1e20 per cm³": 111, "1e21 per cm³": 45.5}, "defects_per_cm3_that_lower_it_by": {"a tenth": 6.8e+18, "half": 1e+20}, "with_1e20_defects_per_cm3": {"fall_at_300_K_percent": 50, "added_thermal_resistivity_at_300_K_m_K_per_kW": 4.4, "conductivity_at_300_K_with_part_of_the_scattering_W_per_m_K": {"the change of mass alone": 209, "the change of the bonds alone": 117}, "other_conductivities_W_per_m_K": {"across c, at 300 K": {"pure": 220, "with_defects": 111}, "along c, at 300 K": {"pure": 223, "with_defects": 113}, "at 200 K": {"pure": 367, "with_defects": 166}, "at 400 K": {"pure": 157, "with_defects": 86.5}, "at 600 K": {"pure": 97.0, "with_defects": 61.1}, "with boundaries that limit free paths to 20 nm, at 300 K": {"pure": 20.6, "with_defects": 14.9}, "with boundaries that limit free paths to 100 nm, at 300 K": {"pure": 58.6, "with_defects": 31.4}, "with boundaries that limit free paths to 1000 nm, at 300 K": {"pure": 138, "with_defects": 60.5}}, "below_which_half_of_the_heat_is_carried_by_relaxation_times_at_300_K": {"frequency_THz": {"pure": 3.4}, "free_path_nm": {"pure": 350}}, "mean_scattering_rates_of_phonons_at_300_K_per_ns": {"1 THz": {"by_the_defects": 0.069, "by_their_mass_alone": 0.0045, "by_their_bonds_alone": 0.062, "in_the_pure_crystal": 1.3}, "1.5 THz": {"by_the_defects": 0.41, "by_their_mass_alone": 0.023, "by_their_bonds_alone": 0.36, "in_the_pure_crystal": 2.4}, "2 THz": {"by_the_defects": 1.8, "by_their_mass_alone": 0.075, "by_their_bonds_alone": 1.4, "in_the_pure_crystal": 4.1}, "3 THz": {"by_the_defects": 64, "by_their_mass_alone": 0.43, "by_their_bonds_alone": 41, "in_the_pure_crystal": 13}, "4 THz": {"by_the_defects": 85, "by_their_mass_alone": 2.0, "by_their_bonds_alone": 86, "in_the_pure_crystal": 33}, "6 THz": {"by_the_defects": 67, "by_their_mass_alone": 1.8, "by_their_bonds_alone": 66, "in_the_pure_crystal": 29}}}, "lowest_resonance": {"frequency_THz": 3.2}, "the_guest's_neighbours": [{"to": "3 Ga"}, {"to": "1 Ga", "distance_Å": 2.39, "stretching_constant_eV_per_Å2": 2.9}], "N's_neighbours_in_the_pure_crystal": [{"to": "4 Ga", "distance_Å": 1.95, "stretching_constant_eV_per_Å2": 7.9}], "principal_stiffnesses_against_moving_that_atom_alone_eV_per_Å2": {"Cl": [8.9, 8.9, 9.0], "N in the pure crystal": [18.3, 18.5, 18.5]}}}, "structure": {"host": {"cell_in_Å": {"r²SCAN": {"a": 3.189, "c": 5.193}, "HSE06": {"a": 3.184, "c": 5.18}, "PBEsol": {"a": 3.181, "c": 5.182}}, "sites_in_r²SCAN": [["Ga", "2b", 0.3333, 0.6667, 0.0], ["N", "2b", 0.3333, 0.6667, 0.3768]], "starting_structure": "a calculated one from the Materials Project"}, "the_guest's_place_in_r²SCAN_as_fractions_of_the_cell": [0.334, 0.667, 0.367], "nearby_atoms_in_r²SCAN_in_Å_from_the_guest_with_x_along_a_and_y_in_the_plane_of_a_and_b": [["Cl", 0.0, 0.0, 0.0], ["Ga", 1.92, -1.11, 0.82], ["Ga", 0.0, 2.22, 0.82], ["Ga", -1.92, -1.11, 0.82], ["Ga", 0.0, 0.0, -2.42], ["N", 1.63, -0.94, -2.6], ["N", 0.0, 1.88, -2.6], ["N", -1.63, -0.94, -2.6], ["N", 3.22, 0.0, 0.04], ["N", 1.61, 2.79, 0.04], ["N", -1.62, 2.79, 0.04], ["N", 1.61, -2.8, 0.04], ["N", -3.23, 0.0, 0.04], ["N", -1.61, -2.8, 0.04], ["N", 1.61, -0.93, 2.68], ["N", 0.0, 1.86, 2.68], ["N", -1.61, -0.93, 2.68], ["Ga", 0.0, 0.0, 3.29]]}, "notes": {"on all the methods": ["These values are for this defect alone, spread at random, with no clusters or precipitates. The higher concentrations may be far more than the crystal can dissolve.", "A charged defect comes with free carriers or with other defects that balance its charge, and their own scattering is left out, as is any heat that carriers conduct. For a shallow dopant, the free carriers can scatter more than the dopant does.", "The charge's pull on the ions is included only within the supercell. In 16 tests in r²SCAN, carrying it on to 11 Å by Coulomb's law typically raised the added resistivity by about 10% (from −4 to +21%), so it's probably a little low here, unless other charges screen that pull. The rates at the lowest frequencies typically rose by half, and at most nearly threefold, while some others fell. In 56 more tests it moved the lowest resonance by over 10% in about a tenth, and at most by a factor of two.", "Spin–orbit coupling is left out.", "In r²SCAN, the added resistivity at 1e20 per cm³ changes by 1.7% without the finest mesh of wavevectors, by relaxation times, and by 0.63% if the second neighbours' own force constants come from the strain alone.", "The pure crystal's own force constants and scattering rates were calculated once beforehand, in 599 core-hours, which the runs below leave out.", "VASP prints its BRMIX warning once in a charged cell's first, rough run, since that starts from neutral atoms' density. That one is harmless."]}, "run_times": ["r²SCAN relaxation in VASP, 3 runs (72 to 192 atoms): 840 to 3,266 s each on 32 vCPUs (AMD EPYC, Intel Xeon).", "r²SCAN relaxation in VASP (72 atoms): 213 s on 16 vCPUs (AMD EPYC).", "r²SCAN force constants in VASP, 2 runs (72 atoms): 1,641 to 2,628 s each on 16 vCPUs (AMD EPYC).", "the change in the force constants, and the supercell's stability, 4 runs: 2 to 3 s each on 4 vCPUs (AMD EPYC).", "r²SCAN force constants in VASP, 6 runs (192 atoms): 2,868 to 4,631 s each on 32 vCPUs (AMD EPYC).", "the T-matrix, and the Boltzmann equation in phono3py, 3 runs: 215 to 266 s each on 16 vCPUs (AMD EPYC).", "the scattering's phase shifts, for any resonances, 3 runs: 65 to 73 s each on 16 vCPUs (Intel Xeon).", "HSE06 relaxation in VASP (72 atoms): 782 s on 32 vCPUs (AMD EPYC).", "HSE06 force constants in VASP, 6 runs (72 atoms): 1,347 to 2,116 s each on 32 vCPUs (AMD EPYC, Intel Xeon).", "PBEsol relaxation in VASP (72 atoms): 239 s on 16 vCPUs (AMD EPYC).", "PBEsol force constants in VASP (72 atoms): 1,619 s on 16 vCPUs (AMD EPYC)."]}